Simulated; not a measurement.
{"formula": "Ba2Pt4Ga3Ge", "space_group": "P-4m2", "property": "plasma frequency and Fermi velocity", "method": {"name": "r²SCAN", "program": "The DFT code and BoltzTraP2 26.3.1", "known_error": "In our tests on 28 metals, its plasma frequencies missed the measured ones by 13% in the median and were mostly too high, most of all in the magnets Fe and FeSn, at 1.7 and 2.6 times the measured."}, "notes": ["BoltzTraP2 interpolated the bands from 605 irreducible k-points. The sums over the Fermi surface are at 300 K, without spin–orbit coupling. The plasma frequency is Drude's, unscreened. All electrons are taken to have one mean free path λ, which isn't calculated. Correlations that make electrons heavier are left out."], "values": {"plasma_frequency_eV": 4.16, "rms_fermi_velocity_1e5_m_per_s": 5.09, "resistivity_times_mean_free_path_1e-16_ohm_m2": 15.9, "lowest_plasma_frequency_eV": 2.05, "highest_plasma_frequency_eV": 4.88, "resistivity_times_mean_free_path_along_best_axis_1e-16_ohm_m2": 11.7, "resistivity_times_mean_free_path_along_worst_axis_1e-16_ohm_m2": 57.6}, "structure": {"cell": {"a": 4.53, "c": 10.216}, "sites": [["Ba", "2g", 0, 0.5, 0.248], ["Pt", "1a", 0, 0, 0], ["Pt", "1b", 0.5, 0.5, 0], ["Pt", "2g", 0, 0.5, 0.6206], ["Ga", "1c", 0.5, 0.5, 0.5], ["Ga", "2g", 0, 0.5, 0.8799], ["Ge", "1d", 0, 0, 0.5]], "relaxed_in": "r²SCAN", "starting_structure": "a calculated one from the Alexandria database"}, "ground_state": {"method": "r²SCAN", "program": "dft", "energy_above_hull_meV_per_atom": 53, "magnetic_order": "none"}, "notes_on_the_results": {"notes": ["The plasma frequency is 4.88 eV in the ab plane and 2.05 along c, with a root mean square of 4.16. On their own k-mesh, these sums have 0.54 states per eV and atom at the Fermi level.", "The resistivity times λ is 11.7 × 10⁻¹⁶ Ω m² in the ab plane and 57.6 along c, with a harmonic mean of 15.9."]}, "run_times": {"this_property": ["r²SCAN single point with band energies (10 atoms, 216 k-points, bands at 50 k-points): 33 s on 4 vCPUs (AMD EPYC).", "r²SCAN single point with band energies, 6 runs (10 atoms, 216 k-points): from 18 s (bands at 105 k-points) to 39 s (bands at 320 k-points) on 16 vCPUs (AMD EPYC), summing to 3.3 min.", "BoltzTraP2, band interpolation and Boltzmann transport, 4 runs (10 atoms, 10 bands): from 5 s (50 irreducible k-points) to 10 s (605 irreducible k-points) on 4 vCPUs (AMD EPYC), summing to 31 s.", "Together these used 57 vCPU-minutes."]}}